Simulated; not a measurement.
{"formula": "HfTa5W6", "space_group": "Immm", "property": "relaxed structure and formation energy", "method": {"name": "r²SCAN", "program": "dft", "known_error": "On alloys and other crystals with few anions or none in our tests, it missed measured formation enthalpies by 0.05 eV per atom and volumes by 1.5% on average. Its competing phases and elements may have used any of our builds. Put on one zero, their energies agreed within 0.13 meV per atom in nine of ten, but about one magnetic run in fifty ended in another state."}, "notes": ["A learned potential took the relaxation's first steps, and DFT finished it. No distortion of lower symmetry was looked for, except any that an order of spins or orbitals brings, so the crystal may be unstable against one.", "The values with spin–orbit coupling rest on a further run, with no atom moved. All the others leave it out.", "The hull is built from a list of measured and predicted phases of these elements, in the same method. Most of those were relaxed by a learned potential and then loosely by DFT, which in a few left the potential's cell as it was.", "In our tests the cohesive energies of 22 transition metals missed by 0.4 eV per atom on average, and a compound carries its elements' errors in proportion.", "The states at the Fermi level are averaged over about 0.1 eV.", "A label such as Ta1 counts that element's sites, in the structure's order.", "The formation energy is relative to hcp Hf, bcc Ta and bcc W.", "Our list of phases has no other structure of this formula, so none was compared."], "values": {"formation_energy_eV_per_atom": -0.037, "energy_above_hull_meV_per_atom": 78, "cohesive_energy_eV_per_atom": 7.87, "band_gap_eV": 0.0, "states_at_fermi_level_per_eV_per_atom": 0.86, "unenhanced_sommerfeld_coefficient_mJ_per_K2_per_mol_of_atoms": 2.02, "density_g_per_cm3": 17.78, "volume_Å3_per_atom": 17.01, "magnetic_order": "none", "formation_energy_with_spin_orbit_eV_per_atom": -0.031, "band_gap_with_spin_orbit_eV": 0.0, "states_at_fermi_level_with_spin_orbit_per_eV_per_atom": 0.88, "dimensions_of_bonding": 3, "is_polar": false, "nearest_neighbours_Å": {"Ta–W": 2.78, "Hf–W": 2.83}, "neighbours": {"Hf": "8 W (4 at 2.83 and 4 at 2.84 Å) and 6 Ta (4 at 3.23 and 2 at 3.24 Å)", "Ta1": "8 W (4 at 2.78 and 4 at 2.82 Å), 4 Ta at 3.24 Å and 2 Hf at 3.24 Å", "Ta2": "8 W at 2.79 Å and 6 Ta at 3.24 Å", "Ta3": "8 W (2 at 2.78, 4 at 2.81 and 2 at 2.82 Å), 2 Hf at 3.23 Å and 4 Ta at 3.24 Å", "W1": "6 Ta (2 at 2.78, 2 at 2.79 and 2 at 2.82 Å), 2 Hf at 2.83 Å and 6 W (1 at 3.17, 4 at 3.26 and 1 at 3.32 Å)", "W2": "7 Ta at 2.78 to 2.82 Å, 1 Hf at 2.84 Å and 6 W at 3.20 to 3.28 Å"}, "lowest_mixture_of_other_formulas": [{"formula": "TaW", "space_group": "Imma", "share_of_atoms": 0.5, "formation_energy_eV_per_atom": -0.107, "structure_is_from": "OQMD"}, {"formula": "HfW2", "space_group": "Fd-3m", "share_of_atoms": 0.25, "formation_energy_eV_per_atom": -0.166, "structure_is_from": "the Materials Project"}, {"formula": "Ta2W", "space_group": "I4/mmm", "share_of_atoms": 0.25, "formation_energy_eV_per_atom": -0.079, "structure_is_from": "Alexandria"}], "energy_above_that_mixture_meV_per_atom": 78}, "structure": {"cell": {"a": 4.574, "b": 6.49, "c": 13.757}, "sites": [["Hf", "2a", 0, 0, 0], ["Ta", "2d", 0.5, 0, 0.5], ["Ta", "4i", 0, 0, 0.3328], ["Ta", "4j", 0.5, 0, 0.1659], ["W", "4h", 0, 0.2441, 0.5], ["W", "8l", 0, 0.2526, 0.1687]], "relaxed_in": "r²SCAN", "before_relaxation": {"source": "a calculated one from the Alexandria database", "space_group": "Immm", "cell": {"a": 4.596, "b": 6.523, "c": 13.816}, "sites": [["Hf", "2a", 0, 0, 0], ["Ta", "2d", 0.5, 0, 0.5], ["Ta", "4i", 0, 0, 0.3329], ["Ta", "4j", 0.5, 0, 0.166], ["W", "4h", 0, 0.2448, 0.5], ["W", "8l", 0, 0.2525, 0.1686]]}}, "notes_on_the_results": {"notes": ["No lower state came from starting with parallel or opposed spins."]}, "run_times": {"relaxation_and_ground_state": ["The learned potential PET-MAD, first guess at the structure, which DFT may not use (12 atoms): 11 s on 4 vCPUs (Intel Xeon).", "r²SCAN single point, 18 runs (12 atoms): from 12 s (160 k-points, light settings) to 32 s (160 k-points, spin-polarised, light settings) on 4 vCPUs, summing to 6.2 min.", "r²SCAN single point, 2 runs: 6 s (12 atoms, 480 k-points) and 33 s (24 atoms, 80 k-points, spin-polarised, light settings) on 16 vCPUs.", "r²SCAN relaxation (12 atoms, 192 k-points, 5 steps): 11 s on 16 vCPUs (Intel Xeon).", "r²SCAN single point with band energies (12 atoms, 240 k-points, bands at 193 k-points): 17 s on 16 vCPUs (AMD EPYC).", "r²SCAN single point with density of states (12 atoms, 135 k-points, 1,080-point k-mesh for the density of states): 9 s on 16 vCPUs (AMD EPYC).", "r²SCAN+SOC single point with density of states (12 atoms, 135 k-points, 1,080-point k-mesh for the density of states): 27 s on 16 vCPUs (AMD EPYC).", "Together these used 53 vCPU-minutes."]}}